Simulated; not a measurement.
{"series": "Ions by the loss of NMe2 from SnCl₄₋ₙ(NMe2)ₙ, in the gas", "what_changes": "the number of Cl ligands that NMe2 replaces, n", "about": "These values are gathered from the members' own records, and the series may have further members that aren't given here. A pair of members is compared in the methods that have both. The methods disagree on it if two put it in opposite orders, each by more than any stated margin, and it's otherwise too close to tell if one is within that margin. Signs are counted likewise. A percentage is null where the mean size is within the margin. Agreement between methods doesn't show that they're right.", "quantities": [{"quantity": "the threshold at 0 K of dissociative attachment, with the electron on what is lost, in eV", "methods_and_checks": ["A threshold is the least energy that an electron has to bring for the parts at rest, with no barrier or resonance calculated, and a negative one means that the step gives out energy. Single points in PySCF, in a triple-zeta basis with diffuse functions (quadruple zeta for CCSD(T)), on ωB97X-D3(BJ) structures, with a shared spin–orbit shift and, unless the value is vertical, zero-point energy. A member may never have been made. Each ion has the lowest form that any start reached. Other isomers weren't searched for, and may lie lower. Thresholds of attachment aren't checked against measurements."], "members": [{"member": "e⁻ + SnCl3(NMe2) → SnCl3 + NMe2⁻", "ωB97M-V": 2.01, "PBE0-D3(BJ)": 1.93, "r²SCAN-D4": 1.77, "B2GP-PLYP-D3(BJ)": 2.07, "CCSD(T)": 2.13}, {"member": "e⁻ + SnCl2(NMe2)2 → SnCl2(NMe2) + NMe2⁻", "ωB97M-V": 1.67, "PBE0-D3(BJ)": 1.55, "r²SCAN-D4": 1.32, "B2GP-PLYP-D3(BJ)": 1.71}, {"member": "e⁻ + Sn(NMe2)4 → Sn(NMe2)3 + NMe2⁻", "ωB97M-V": 1.96, "PBE0-D3(BJ)": 1.77, "r²SCAN-D4": 1.47, "B2GP-PLYP-D3(BJ)": 1.93}], "agreement": {"margin": 0.05, "all methods": {"on_each_member's_sign": {"agree": 3, "disagree": 0}, "on_each_pair's_order": {"agree": 2, "disagree": 0, "too_close_to_tell": 1}}, "PBE0-D3(BJ) against ωB97M-V": {"on_each_member's_sign": {"agree": 3, "disagree": 0}, "on_each_pair's_order": {"agree": 2, "disagree": 0, "too_close_to_tell": 1}, "mean_difference": -0.13, "mean_absolute_difference_as_percent_of_the_mean_size": 6.9, "mean_absolute_difference_in_changes_between_members_as_percent_of_their_mean_size": 32.4}, "r²SCAN-D4 against ωB97M-V": {"on_each_member's_sign": {"agree": 3, "disagree": 0}, "on_each_pair's_order": {"agree": 2, "disagree": 0, "too_close_to_tell": 1}, "mean_difference": -0.36, "mean_absolute_difference_as_percent_of_the_mean_size": 19.1, "mean_absolute_difference_in_changes_between_members_as_percent_of_their_mean_size": 73.5}, "B2GP-PLYP-D3(BJ) against ωB97M-V": {"on_each_member's_sign": {"agree": 3, "disagree": 0}, "on_each_pair's_order": {"agree": 2, "disagree": 0, "too_close_to_tell": 1}, "mean_difference": 0.0233, "mean_absolute_difference_as_percent_of_the_mean_size": 2.3, "mean_absolute_difference_in_changes_between_members_as_percent_of_their_mean_size": 26.5}}}, {"quantity": "the threshold at 0 K of dissociative ionisation, in eV", "methods_and_checks": ["A threshold is the least energy that an electron has to bring for the parts at rest, with no barrier or resonance calculated, and a negative one means that the step gives out energy. Single points in PySCF, in a triple-zeta basis with diffuse functions (quadruple zeta for CCSD(T)), on ωB97X-D3(BJ) structures, with a shared spin–orbit shift and, unless the value is vertical, zero-point energy. A member may never have been made. Each ion has the lowest form that any start reached. Other isomers weren't searched for, and may lie lower. The check that follows covers only the members that are marked as within it. On 16 measured thresholds of dissociative ionisation (of halomethanes, three hydrides and three carbonyls), ωB97M-V is off by a mean of 0.25 eV (2.1%), which passes the limit of 3% that was set beforehand, as do its trends."], "members": [{"member": "e⁻ + SnCl3(NMe2) → SnCl3⁺ + NMe2 + 2 e⁻", "ωB97M-V": 11.15, "PBE0-D3(BJ)": 11.02, "r²SCAN-D4": 10.95, "B2GP-PLYP-D3(BJ)": 11.21, "CCSD(T)": 11.29}, {"member": "e⁻ + SnCl2(NMe2)2 → SnCl2(NMe2)⁺ (rearranged) + NMe2 + 2 e⁻", "note": "SnCl2(NMe2)⁺ has 1 new Cl–N contact at a bonding distance (1.75 Å). So this value isn't comparable with an intact ion's. In ωB97M-V the form found of SnCl2(NMe2)⁺ lies 1.09 eV above SnCl2 and NMe2⁺ (rearranged), so it's at best metastable, and a loose complex of those would be lower.", "ωB97M-V": 10.01, "PBE0-D3(BJ)": 9.91, "r²SCAN-D4": 9.86, "B2GP-PLYP-D3(BJ)": 10.01}, {"member": "e⁻ + Sn(NMe2)4 → Sn(NMe2)3⁺ + NMe2 + 2 e⁻", "ωB97M-V": 8.7, "PBE0-D3(BJ)": 8.5, "r²SCAN-D4": 8.39, "B2GP-PLYP-D3(BJ)": 8.62}], "agreement": {"margin": 0.05, "all methods": {"on_each_member's_sign": {"agree": 3, "disagree": 0}, "on_each_pair's_order": {"agree": 3, "disagree": 0}}, "PBE0-D3(BJ) against ωB97M-V": {"on_each_member's_sign": {"agree": 3, "disagree": 0}, "on_each_pair's_order": {"agree": 3, "disagree": 0}, "mean_difference": -0.143, "mean_absolute_difference_as_percent_of_the_mean_size": 1.4, "mean_absolute_difference_in_changes_between_members_as_percent_of_their_mean_size": 4.1}, "r²SCAN-D4 against ωB97M-V": {"on_each_member's_sign": {"agree": 3, "disagree": 0}, "on_each_pair's_order": {"agree": 3, "disagree": 0}, "mean_difference": -0.22, "mean_absolute_difference_as_percent_of_the_mean_size": 2.2, "mean_absolute_difference_in_changes_between_members_as_percent_of_their_mean_size": 6.5}, "B2GP-PLYP-D3(BJ) against ωB97M-V": {"on_each_member's_sign": {"agree": 3, "disagree": 0}, "on_each_pair's_order": {"agree": 3, "disagree": 0}, "mean_difference": -0.00667, "mean_absolute_difference_as_percent_of_the_mean_size": 0.5, "mean_absolute_difference_in_changes_between_members_as_percent_of_their_mean_size": 5.7}}}, {"quantity": "the threshold at 0 K of dissociative attachment, with the electron on what remains, in eV", "methods_and_checks": ["A threshold is the least energy that an electron has to bring for the parts at rest, with no barrier or resonance calculated, and a negative one means that the step gives out energy. Single points in PySCF, in a triple-zeta basis with diffuse functions (quadruple zeta for CCSD(T)), on ωB97X-D3(BJ) structures, with a shared spin–orbit shift and, unless the value is vertical, zero-point energy. A member may never have been made. Each ion has the lowest form that any start reached. Other isomers weren't searched for, and may lie lower. Thresholds of attachment aren't checked against measurements."], "members": [{"member": "e⁻ + SnCl3(NMe2) → SnCl3⁻ + NMe2", "ωB97M-V": -1.61, "PBE0-D3(BJ)": -1.66, "r²SCAN-D4": -1.8, "B2GP-PLYP-D3(BJ)": -1.59, "CCSD(T)": -1.48}, {"member": "e⁻ + SnCl2(NMe2)2 → SnCl2(NMe2)⁻ + NMe2", "ωB97M-V": -0.99, "PBE0-D3(BJ)": -1.02, "r²SCAN-D4": -1.17, "B2GP-PLYP-D3(BJ)": -0.95}, {"member": "e⁻ + Sn(NMe2)4 → Sn(NMe2)3⁻ + NMe2", "ωB97M-V": 0.12, "PBE0-D3(BJ)": 0.05, "r²SCAN-D4": -0.19, "B2GP-PLYP-D3(BJ)": 0.18}], "agreement": {"margin": 0.05, "all methods": {"on_each_member's_sign": {"agree": 2, "disagree": 1}, "on_each_pair's_order": {"agree": 3, "disagree": 0}}, "PBE0-D3(BJ) against ωB97M-V": {"on_each_member's_sign": {"agree": 2, "disagree": 0, "too_close_to_tell": 1}, "on_each_pair's_order": {"agree": 3, "disagree": 0}, "mean_difference": -0.05, "mean_absolute_difference_as_percent_of_the_mean_size": 5.5, "mean_absolute_difference_in_changes_between_members_as_percent_of_their_mean_size": 2.3}, "r²SCAN-D4 against ωB97M-V": {"on_each_member's_sign": {"agree": 2, "disagree": 1}, "on_each_pair's_order": {"agree": 3, "disagree": 0}, "mean_difference": -0.227, "mean_absolute_difference_as_percent_of_the_mean_size": 25.0, "mean_absolute_difference_in_changes_between_members_as_percent_of_their_mean_size": 7.5}, "B2GP-PLYP-D3(BJ) against ωB97M-V": {"on_each_member's_sign": {"agree": 3, "disagree": 0}, "on_each_pair's_order": {"agree": 3, "disagree": 0}, "mean_difference": 0.04, "mean_absolute_difference_as_percent_of_the_mean_size": 4.4, "mean_absolute_difference_in_changes_between_members_as_percent_of_their_mean_size": 2.3}}}]}